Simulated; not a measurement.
{"formula": "Rh2Pt", "space_group": "Pnma", "property": "orbital make-up of the electronic states", "method": {"name": "r²SCAN, with Löwdin's projections of the states", "program": "our DFT code", "known_error": "In our tests on 61 crystals, our DFT code and VASP agreed within 0.05 eV on a centre and 1 point on a share nine times in ten, but another choice of orbitals often changes a share by 10 to 60% of itself, and typically moves a centre by 0.1 eV, or by 0.3 for an early metal's d and 0.7 for a metal's p."}, "notes": ["Our DFT code projects the states on free atoms' orbitals, made orthogonal by Löwdin's method, and our own script averages over energy, so counts and shares are approximate.", "A shell's centre is the mean energy of the middle 80% of its filled states, over all its element's atoms, and its marks are the means around their 10% and 90% points. Its count includes its share of the bonds, so a formally empty shell has one too.", "Energies are from the Fermi level, and states are counted down to −12 eV. A shell may have gaps between its marks, so its centre is a mean and needn't be a level. Weight in a distant band can pull a mark far out, and the centre too.", "Densities of states are of both spins, and are converged to about 5%, except beside narrow peaks and in dips. Those at the Fermi level are averaged over about 0.1 eV, so beside a steep edge they take in its tail.", "The rest of the states lies in shells that aren't named, such as most elements' outer s, or in no orbital, as between the atoms. Most metals' empty p shells aren't projected on, so their neighbours' counts and shares take in part of that weight.", "These states are calculated without spin–orbit coupling, which would split Pt 5d."], "values": {"filled_shells": {"Rh 4d": {"electrons_per_atom": 8.2, "centre_eV": -2.98, "lower_mark_eV": -5.8, "upper_mark_eV": -0.6}, "Pt 5d": {"electrons_per_atom": 8.8, "centre_eV": -3.99, "lower_mark_eV": -6.1, "upper_mark_eV": -1.1}}, "states_at_the_fermi_level_per_eV_per_atom": 1.51, "mean_states_per_eV_per_atom_in_ranges_from_the_fermi_level": {"−1.5 to 0 eV": 1.21, "−0.3 to 0 eV": 1.34, "0 to 0.3 eV": 1.81, "0 to 1.5 eV": 0.91}, "shares_at_the_fermi_level_percent": {"Rh 4d": 73, "Pt 5d": 24, "the rest": 3}, "states_at_the_fermi_level_per_eV_per_atom_of_its_element": {"Rh 4d": 1.65, "Pt 5d": 1.08}}, "structure": {"cell": {"a": 5.442, "b": 3.846, "c": 8.161}, "sites": [["Rh", "4c", 0.1236, 0.25, 0.0826], ["Rh", "4c", 0.1244, 0.25, 0.7528], ["Pt", "4c", 0.1264, 0.25, 0.4147]], "relaxed_in": "r²SCAN", "starting_structure": "a calculated one from the Open Quantum Materials Database"}, "ground_state": {"method": "r²SCAN", "program": "our DFT code", "energy_above_hull_meV_per_atom": 3, "magnetic_order": "none"}, "notes_on_the_results": {"notes": ["Within 1.5 eV of the Fermi level the density of states, per eV and atom and averaged over about 0.1 eV, is highest (1.99) at +0.30 eV. Within 1.5 eV of the Fermi level it is lowest (0.25) at the upper end of that range."]}, "run_times": {"this_property": ["Our DFT code, r²SCAN single point with density of states (12 atoms, 315 k-points, 1,632-point k-mesh for the density of states): 32 s on 16 vCPUs (AMD EPYC)."]}}